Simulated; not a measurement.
{"formula": "K3U2NpO9", "space_group": "P-3m1", "property": "relaxed structure and formation energy", "method": {"name": "r²SCAN+U (U = 1 eV on uranium and 1 eV on Np)", "program": "dft", "known_error": "On 18 oxides and halides of Np and Pu in our tests, each left out of the fit of its elements' energies, it missed measured formation enthalpies by 0.04 eV per atom on average, but, partly against estimated enthalpies, it put some halides 0.05 to 0.27 too low."}, "notes": ["A learned potential took the relaxation's first steps, and DFT finished it. No distortion of lower symmetry was looked for, except any that an order of spins or orbitals brings, so the crystal may be unstable against one.", "The values with spin–orbit coupling rest on a further run, with no atom moved and the spins started along c. All the others leave it out.", "The hull is built from a list of measured and predicted phases of these elements, in the same method. Most of those were relaxed by a learned potential and then loosely by DFT, which in a few left the potential's cell as it was.", "The energies of the metals with a U, and of O₂, F₂ and Cl₂, each have a shift that is fitted to measured formation enthalpies.", "A label such as K1 counts that element's sites, in the structure's order.", "The formation energy is relative to bcc K, uranium's fitted energy, Np's fitted energy and O₂'s fitted energy.", "Our list of phases has no other structure of this formula, so none was compared.", "The moments on uranium and neptunium are the spins alone, without the orbital moment, which opposes the spin and is usually as large or larger. The real moments on uranium and neptunium, and their order, may be quite different, or they may vanish.", "Uranium and neptunium have no stable isotopes, so this crystal is radioactive.", "Its gap is called direct or indirect in the zone of the magnetic cell, which is twice as large as the crystal's primitive cell and folds its bands.", "The formation energy isn't corrected for spin–orbit coupling.", "In our tests on UO₂, CeO₂ and CeF₃, the gap in r²SCAN+U was about 1 to 3 eV too narrow (against the measured gaps in Chen and Kaltsoyannis, J. Phys. Chem. C 126, 11426, 2022; Lukens et al., Chemical Science, 2023; and Itoh et al., Journal of Luminescence, 2009).", "With spin–orbit coupling a gap in r²SCAN+U is usually too narrow, so it needn't be nearer the real one than the gap without.", "r²SCAN+U can choose the wrong magnetic order, or give one to a crystal that really has none."], "caution": "Some of these results are doubtful; see the notes after them.", "structure": {"cell": {"a": 6.071, "c": 7.47}, "sites": [["K", "1a", 0, 0, 0], ["K", "2d", "1/3", "2/3", 0.3333], ["U", "2d", "1/3", "2/3", 0.8329], ["Np", "1b", 0, 0, 0.5], ["O", "3e", 0.5, 0, 0], ["O", "6i", 0.1657, 0.8343, 0.6673]], "relaxed_in": "r²SCAN+U (U = 1 eV on uranium and 1 eV on Np)", "before_relaxation": {"source": "a calculated one from the Alexandria database", "space_group": "P-3m1", "cell": {"a": 6.111, "c": 7.485}, "sites": [["K", "1a", 0, 0, 0], ["K", "2d", "1/3", "2/3", 0.3343], ["U", "2d", "1/3", "2/3", 0.8323], ["Np", "1b", 0, 0, 0.5], ["O", "3e", 0.5, 0, 0], ["O", "6i", 0.1681, 0.8319, 0.6681]]}}, "values": {"formation_energy_eV_per_atom": -3.093, "energy_above_hull_meV_per_atom": 15, "band_gap_eV": 1.63, "gap_is_direct": true, "least_direct_gap_eV": 1.63, "density_g_per_cm3": 6.79, "volume_Å3_per_atom": 15.89, "magnetic_order": "antiferromagnetic", "kind_of_order_is_decided_in_this_method": true, "net_moment_μB_per_formula_unit": 0.0, "band_gap_with_spin_orbit_eV": 1.24, "dimensions_of_bonding": 3, "is_polar": false, "nearest_neighbours_Å": {"Np–O": 2.14, "U–O": 2.15, "K–O": 3.04}, "neighbours": {"K1": "12 O at 3.04 Å [KO₁₂ cuboctahedron]", "K2": "12 O (9 at 3.04 and 3 at 3.05 Å) [KO₁₂ cuboctahedron]", "U": "6 O at 2.15 Å [UO₆ octahedron]", "Np": "6 O at 2.14 Å [NpO₆ octahedron]", "O1": "2 U at 2.15 Å (180° apart) and 4 K at 3.04 Å", "O2": "1 Np at 2.14 Å, 1 U at 2.15 Å and 4 K (3 at 3.04 and 1 at 3.05 Å)"}, "shortest_distances_of_other_pairs_Å": {"K–U": 3.72, "K–Np": 3.72}, "lowest_mixture_of_other_formulas": [{"formula": "K2UO4", "space_group": "I4/mmm", "share_of_atoms": 0.467, "formation_energy_eV_per_atom": -2.821, "structure_is_from": "the Materials Project"}, {"formula": "KUO3", "space_group": "Pm-3m", "share_of_atoms": 0.333, "formation_energy_eV_per_atom": -3.177, "structure_is_from": "the Materials Project"}, {"formula": "NpO2", "space_group": "Fm-3m", "share_of_atoms": 0.2, "formation_energy_eV_per_atom": -3.662, "structure_is_from": "the Materials Project"}], "energy_above_that_mixture_meV_per_atom": 15}, "notes_on_the_results": {"notes": ["Through its 6 O, U shares corners with 3 U (U–O–U 180°) and 3 Np. Through its 6 O, Np shares corners with 6 U. That count leaves out K.", "Occupations of the f shells' natural orbitals, out of 1 for each spin, with U = 1 eV on Np and 1 eV on uranium: U, majority 1.00, 0.23 × 3, 0.08 × 3 and minority 0.17 × 3, 0.08 × 3, 0.00; Np, majority 1.00, 0.99, 0.29 × 2, 0.19, 0.10 × 2 and minority 0.17 × 3, 0.08 × 2, 0.06, 0.00. These 5f orbitals are found without spin–orbit coupling, which would mix them, so the real states are combinations of them.", "The electrons with a U may settle in several states, and this is the lowest that a search found in this cell."]}, "run_times": {"relaxation_and_ground_state": ["The learned potential PET-OMat, first guess at the structure, which DFT may not use (15 atoms): 7 s on 4 vCPUs (AMD EPYC).", "r²SCAN+U single point, 12 runs: from 16 s (15 atoms, 36 k-points, light settings) to 2.3 min (15 atoms, 144 k-points, spin-polarised) on 4 vCPUs (Intel Xeon), summing to 11 min.", "r²SCAN+U single point, 6 runs (spin-polarised): from 24 s (30 atoms, 18 k-points, light settings) to 70 s (30 atoms, 72 k-points) on 16 vCPUs (Intel Xeon), summing to 3.6 min.", "r²SCAN+U search for the lowest filling of the orbitals, 2 runs (spin-polarised, light settings): 37 s (30 atoms, 9 k-points) and 4.8 min (15 atoms, 18 k-points) on 4 vCPUs (Intel Xeon).", "r²SCAN+U relaxation (15 atoms, 36 k-points, spin-polarised, 7 steps): 3.4 min on 4 vCPUs (Intel Xeon).", "r²SCAN+U single point with band energies, 3 runs (30 atoms, spin-polarised): from 35 s (36 k-points, bands at 6 k-points) to 59 s (72 k-points, bands at 8 k-points) on 16 vCPUs (Intel Xeon), summing to 2.5 min.", "r²SCAN+U+SOC single point with band energies, 2 runs (30 atoms, 36 k-points): 5.2 min (bands at 6 k-points) and 23 min (with a search for the band edges over many further k-points) on 16 vCPUs (Intel Xeon).", "Together these used 10 vCPU-hours."]}}